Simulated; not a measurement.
{"formula": "Pt2Cu2Au3", "space_group": "P-1", "property": "relaxed structure and formation energy", "method": {"name": "r²SCAN", "program": "dft", "known_error": "On alloys and other crystals with few anions or none in our tests, it missed measured formation enthalpies by 0.05 eV per atom and volumes by 1.5% on average. Its competing phases and elements may have used any of our builds. Put on one zero, their energies agreed within 0.13 meV per atom in nine of ten, but about one magnetic run in fifty ended in another state."}, "notes": ["A learned potential took the relaxation's first steps, and DFT finished it. No distortion of lower symmetry was looked for, except any that an order of spins or orbitals brings, so the crystal may be unstable against one.", "The values with spin–orbit coupling rest on a further run, with no atom moved. All the others leave it out.", "The hull is built from a list of measured and predicted phases of these elements, in the same method. Most of those were relaxed by a learned potential and then loosely by DFT, which in a few left the potential's cell as it was.", "In our tests the cohesive energies of 22 transition metals missed by 0.4 eV per atom on average, and a compound carries its elements' errors in proportion.", "The states at the Fermi level are averaged over about 0.1 eV.", "A label such as Au1 counts that element's sites, in the structure's order.", "The formation energy is relative to fcc Pt, fcc Cu and fcc Au.", "Our list of phases has no other structure of this formula, so none was compared."], "values": {"formation_energy_eV_per_atom": -0.027, "energy_above_hull_meV_per_atom": 79, "cohesive_energy_eV_per_atom": 4.23, "band_gap_eV": 0.0, "states_at_fermi_level_per_eV_per_atom": 0.33, "unenhanced_sommerfeld_coefficient_mJ_per_K2_per_mol_of_atoms": 0.77, "density_g_per_cm3": 17.17, "volume_Å3_per_atom": 15.31, "magnetic_order": "none", "formation_energy_with_spin_orbit_eV_per_atom": -0.031, "band_gap_with_spin_orbit_eV": 0.0, "states_at_fermi_level_with_spin_orbit_per_eV_per_atom": 0.34, "dimensions_of_bonding": 3, "is_polar": false, "nearest_neighbours_Å": {"Cu–Au": 2.7, "Pt–Cu": 2.73, "Au–Au": 2.74}, "neighbours": {"Pt": "4 Cu (1 at 2.73, 1 at 2.74 and 2 at 2.75 Å), 2 Pt at 2.74 and 2.81 Å and 6 Au at 2.75 to 2.90 Å [cuboctahedron]", "Cu": "6 Au at 2.70 to 2.88 Å, 2 Cu at 2.72 and 2.96 Å and 4 Pt (1 at 2.73, 1 at 2.74 and 2 at 2.75 Å) [cuboctahedron]", "Au1": "4 Au (2 at 2.76 and 2 at 2.85 Å), 4 Cu (2 at 2.78 and 2 at 2.88 Å) and 4 Pt (2 at 2.78 and 2 at 2.80 Å) [cuboctahedron]", "Au2": "4 Cu at 2.70 to 2.82 Å, 4 Au at 2.74 to 2.94 Å and 4 Pt at 2.75 to 2.90 Å [cuboctahedron]"}, "lowest_mixture_of_other_formulas": [{"formula": "PtCu", "space_group": "R-3m", "share_of_atoms": 0.571, "formation_energy_eV_per_atom": -0.184, "structure_is_from": "the Materials Project"}, {"formula": "Au", "share_of_atoms": 0.429}], "energy_above_that_mixture_meV_per_atom": 79}, "structure": {"cell": {"a": 4.781, "b": 4.825, "c": 4.858, "alpha": 98.63, "beta": 99.35, "gamma": 99.63}, "sites": [["Pt", "2i", 0.2814, 0.1459, 0.5647], ["Cu", "2i", 0.1487, 0.5827, 0.3004], ["Au", "1a", 0, 0, 0], ["Au", "2i", 0.4137, 0.7011, 0.8512]], "relaxed_in": "r²SCAN", "before_relaxation": {"source": "a calculated one from the Alexandria database", "space_group": "P-1", "cell": {"a": 4.839, "b": 4.866, "c": 4.925, "alpha": 98.34, "beta": 99.72, "gamma": 99.67}, "sites": [["Pt", "2i", 0.2816, 0.145, 0.5646], ["Cu", "2i", 0.1479, 0.5825, 0.2993], ["Au", "1a", 0, 0, 0], ["Au", "2i", 0.4147, 0.7016, 0.8506]]}}, "notes_on_the_results": {"notes": ["No lower state came from starting with parallel spins."]}, "run_times": {"relaxation_and_ground_state": ["The learned potential PET-MAD, first guess at the structure, which DFT may not use (7 atoms): 10 s on 4 vCPUs (Intel Xeon).", "r²SCAN single point, 2 runs (7 atoms): 14 s (96 k-points, spin-polarised) and 20 s (350 k-points, light settings) on 4 vCPUs (AMD EPYC).", "r²SCAN single point, 3 runs (7 atoms): from 10 s (350 k-points, spin-polarised, light settings) to 16 s (910 k-points) on 16 vCPUs (AMD EPYC), summing to 39 s.", "r²SCAN relaxation (7 atoms, 392 k-points, 5 steps): 14 s on 16 vCPUs (AMD EPYC).", "r²SCAN single point with band energies (7 atoms, 490 k-points, bands at 1,124 k-points): 19 s on 16 vCPUs (AMD EPYC).", "r²SCAN single point with density of states (7 atoms, 210 k-points, 1,680-point k-mesh for the density of states): 12 s on 16 vCPUs (AMD EPYC).", "r²SCAN+SOC single point with density of states (7 atoms, 210 k-points, 1,680-point k-mesh for the density of states): 78 s on 16 vCPUs (AMD EPYC).", "Together these used 46 vCPU-minutes."]}}